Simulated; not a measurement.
{"formula": "LiPSeS2", "space_group": "C2/m", "property": "relaxed structure and formation energy", "method": {"name": "r²SCAN", "program": "dft", "known_error": "On compounds other than oxides and halides in our tests, it missed measured formation enthalpies by 0.06 eV per atom and volumes by 1.6% on average. Its competing phases and elements may have used any of our builds. Put on one zero, their energies agreed within 0.13 meV per atom in nine of ten, but about one magnetic run in fifty ended in another state."}, "notes": ["A learned potential took the relaxation's first steps, and DFT finished it. No distortion of lower symmetry was looked for, except any that an order of spins or orbitals brings, so the crystal may be unstable against one.", "The hull is built from a list of measured and predicted phases of these elements, in the same method. Most of those were relaxed by a learned potential and then loosely by DFT, which in a few left the potential's cell as it was.", "A label such as S1 counts that element's sites, in the structure's order.", "Our list of phases has no other structure of this formula, so none was compared.", "The gap in r²SCAN is typically 20 to 30% too narrow, by our tests."], "values": {"formation_energy_eV_per_atom": -0.629, "energy_above_hull_meV_per_atom": 33, "cohesive_energy_eV_per_atom": 3.31, "band_gap_eV": 1.69, "gap_is_direct": false, "least_direct_gap_eV": 1.96, "density_g_per_cm3": 2.73, "volume_Å3_per_atom": 21.98, "magnetic_order": "none", "dimensions_of_bonding": 3, "is_polar": false, "nearest_neighbours_Å": {"P–S": 1.98, "P–Se": 2.3, "Li–S": 2.57}, "neighbours": {"Li": "4 S (2 at 2.57 and 2 at 2.64 Å) and 2 Se at 3.25 Å", "P": "2 S at 1.98 and 2.00 Å (118° apart) and 2 Se at 2.30 Å", "Se": "2 P at 2.30 Å (86° apart) and 2 Li at 3.25 Å", "S1": "1 P at 2.00 Å and 2 Li at 2.64 Å", "S2": "1 P at 1.98 Å and 2 Li at 2.57 Å"}, "shortest_distances_of_other_pairs_Å": {"Li–Li": 3.44, "Li–P": 3.56}, "lowest_mixture_of_other_formulas": [{"formula": "Li4P2S6", "space_group": "P-3m1", "share_of_atoms": 0.6, "formation_energy_eV_per_atom": -1.025}, {"formula": "P2Se7", "space_group": "P-1", "share_of_atoms": 0.193, "formation_energy_eV_per_atom": -0.056, "structure_is_by_analogy": true}, {"formula": "P4S7", "space_group": "P2_1/c", "share_of_atoms": 0.157, "formation_energy_eV_per_atom": -0.229, "structure_is_from": "the Materials Project"}, {"formula": "Se", "share_of_atoms": 0.05}], "energy_above_that_mixture_meV_per_atom": 33}, "structure": {"cell": {"a": 11.192, "b": 7.226, "c": 6.497, "beta": 123.2}, "sites": [["Li", "4g", 0, 0.2383, 0], ["P", "4i", 0.1579, 0, 0.5705], ["Se", "4h", 0, 0.234, 0.5], ["S", "4i", 0.1968, 0, 0.3037], ["S", "4i", 0.3232, 0, 0.9162]], "relaxed_in": "r²SCAN", "before_relaxation": {"source": "a calculated one, made by putting other elements into a structure from the Materials Project or the Crystallography Open Database and relaxing it with the learned potential PET-OMat", "space_group": "C2/m", "cell": {"a": 11.463, "b": 7.253, "c": 6.735, "beta": 125.58}, "sites": [["Li", "4g", 0, 0.2386, 0], ["P", "4i", 0.1572, 0, 0.5721], ["Se", "4h", 0, 0.2355, 0.5], ["S", "4i", 0.1927, 0, 0.3117], ["S", "4i", 0.3268, 0, 0.9197]]}}, "notes_on_the_results": {"notes": ["Through its 2 Se and 4 S, Li shares edges with 2 Li and 2 P, and corners with 2 Li (Li–Se–Li 179°) and 4 P. Through its 2 Se and 2 S, P shares edges with 2 Li and 1 P, and corners with 4 Li.", "The formation energy is relative to bcc Li, black P (measured enthalpies usually start from red P or else from white P, which lies higher), trigonal Se and orthorhombic S₈.", "No moments survive from a start with parallel spins.", "The band gap is indirect, from Γ to the zone-boundary point k = (0, 0, 0.5). The least direct gap lies at a point near k = (0.23, 0, 0.07). Here k is in the reciprocal axes of the conventional cell."]}, "run_times": {"relaxation_and_ground_state": ["The learned potential PET-MAD, first guess at the structure, which DFT may not use (10 atoms): 12 s on 4 vCPUs (Intel Xeon).", "r²SCAN single point, 2 runs (10 atoms): 18 s (192 k-points) and 20 s (48 k-points, spin-polarised) on 4 vCPUs (Intel Xeon).", "r²SCAN relaxation (10 atoms, 48 k-points, 6 steps): 12 s on 4 vCPUs (Intel Xeon).", "r²SCAN single point with band energies (10 atoms, 48 k-points, bands at 97 k-points): 7 s on 16 vCPUs (Intel Xeon).", "r²SCAN single point with band energies, 2 runs (10 atoms, 48 k-points): 10 s (bands at 38 k-points) and 10 s (bands at 15 k-points) on 4 vCPUs (Intel Xeon).", "Together these used 7.3 vCPU-minutes."]}}